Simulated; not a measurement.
{"formula": "SnNbF7", "space_group": "P2_1/m", "property": "Seebeck coefficient against doping and temperature", "of": {"carriers": "holes"}, "method": {"name": "Boltzmann equation at a constant relaxation time, on r²SCAN's bands with spin–orbit coupling and without rVV10", "program": "The DFT code and BoltzTraP2 26.3.1", "known_error": "In our only tests with gaps over 1 eV in r²SCAN, on three oxides and TiCoSb, whose gaps reach 2.2 eV, it fell short of all 14 measured coefficients, typically by a third."}, "notes": ["BoltzTraP2 interpolated the bands from 291 k-points that symmetry leaves distinct, and misses further points near the edges by about 1 meV.", "Each mass is that of one parabolic band with as many holes and the same conductivity or Seebeck coefficient.", "The values without an axis are for grains of all orientations side by side. In so low a symmetry the axes are the conductivity's principal ones, which are found anew at each doping and temperature.", "While one sign of carrier conducts, the coefficient depends on how the relaxation time changes with energy, and not on its length. The second set of values has scattering in proportion to the density of states, which in doped crystals missed measurements by more, nearly always falling short, and sometimes had the wrong sign.", "Doping only moves the Fermi level in the static crystal's bands, which is crude at 10²¹ per cm³. Phonon drag and polarons are left out, and whether the crystal can be so doped or so heated isn't calculated.", "The remaining notes are on the crystal's structure and ground state.", "The gap of a halide in r²SCAN+rVV10 is typically 25 to 35% too narrow, by our tests."], "caution": "Some of these results are doubtful; see the notes after them.", "structure": {"cell": {"a": 4.877, "b": 7.264, "c": 6.731, "beta": 93.69}, "sites": [["Sn", "2e", 0.0503, 0.25, 0.1698], ["Nb", "2e", 0.5428, 0.25, 0.7015], ["F", "2e", 0.3773, 0.25, 0.4175], ["F", "2e", 0.404, 0.25, 0.9849], ["F", "2e", 0.8494, 0.25, 0.5447], ["F", "4f", 0.2014, 0.571, 0.1486], ["F", "4f", 0.3193, 0.0399, 0.6942]], "relaxed_in": "r²SCAN+rVV10", "starting_structure": "a guess, made by putting other elements into another crystal's structure, and relaxing or resizing it with learned potentials"}, "values": {"net_doping_per_cm3": [1e+18, 1e+19, 1e+20, 1e+21], "seebeck_coefficient_microvolt_per_K": {"300 K": [752, 553, 355, 158], "600 K": [797, 599, 400, 199], "900 K": [816, 618, 419, 217]}, "seebeck_coefficient_with_scattering_by_density_of_states_microvolt_per_K": {"300 K": [746, 547, 350, 163], "600 K": [800, 601, 403, 202], "900 K": [820, 622, 423, 221]}, "seebeck_coefficient_by_axis_microvolt_per_K": {"best conducting": {"300 K": [734, 536, 338, 145], "600 K": [787, 588, 390, 220], "900 K": [837, 638, 440, 237]}, "second": {"300 K": [780, 582, 383, 183], "600 K": [821, 623, 424, 190], "900 K": [808, 609, 411, 209]}, "third": {"300 K": [747, 548, 350, 147], "600 K": [779, 581, 382, 177], "900 K": [794, 596, 397, 194]}}, "conductivity_over_relaxation_time_1e18_per_ohm_m_s": {"300 K": [0.0063, 0.063, 0.63, 6.4], "600 K": [0.0062, 0.062, 0.62, 6.1], "900 K": [0.0057, 0.057, 0.57, 5.6]}, "conductivity_over_relaxation_time_by_axis_1e18_per_ohm_m_s": {"best conducting": {"300 K": [0.0079, 0.079, 0.78, 7.3], "600 K": [0.0069, 0.069, 0.68, 7.1], "900 K": [0.007, 0.07, 0.7, 7.0]}, "second": {"300 K": [0.0056, 0.056, 0.57, 6.4], "600 K": [0.0068, 0.068, 0.68, 6.6], "900 K": [0.0061, 0.061, 0.6, 5.8]}, "third": {"300 K": [0.0055, 0.055, 0.55, 5.4], "600 K": [0.0049, 0.049, 0.49, 4.6], "900 K": [0.0041, 0.041, 0.41, 3.8]}}, "fermi_level_below_the_valence_band_top_eV": {"300 K": [-0.17, -0.11, -0.05, 0.03], "600 K": [-0.38, -0.26, -0.14, 0.0], "900 K": [-0.6, -0.42, -0.24, -0.05]}, "conductivity_mass_in_electron_masses": {"300 K": [4.5, 4.5, 4.5, 4.4], "600 K": [4.6, 4.6, 4.6, 4.6], "900 K": [4.9, 4.9, 5.0, 5.1]}, "seebeck_mass_in_electron_masses": {"300 K": [7.4, 7.4, 7.3, 6.6], "600 K": [5.3, 5.3, 5.2, 4.7], "900 K": [4.1, 4.1, 4.0, 3.7]}, "highest_power_factor_over_relaxation_time_1e10_W_per_m_K2_s": {"300 K": 16, "600 K": 24, "900 K": 26}, "doping_at_that_power_factor_per_cm3": {"300 K": 9e+20, "600 K": 1e+21, "900 K": 1e+21}, "seebeck_coefficient_at_that_power_factor_microvolt_per_K": {"300 K": 168, "600 K": 199, "900 K": 217}, "gap_of_these_bands_eV": 3.5}, "ground_state": {"method": "r²SCAN+rVV10", "program": "dft", "energy_above_hull_meV_per_atom": 0, "magnetic_order": "none"}, "notes_on_the_results": {"notes": ["The bands have a gap of 3.50 eV, against a gap of 3.51 eV without spin–orbit coupling.", "Within 0.3 eV of their top, the valence bands have maxima at a point near k = (0.15, 0, −0.35) (one valley). Here k is in the reciprocal axes of the conventional cell. Valleys with a barrier of under 15 meV between them count as one.", "The highest power factor is sought among the dopings of 10¹⁷ to 10²¹ per cm³ that give the coefficient the carriers' own sign, and leave the Fermi level within 0.5 eV of the gap. At 600 and 900 K it is still rising at one of those limits."]}, "run_times": {"this_property": ["r²SCAN single point (18 atoms, 40 k-points): 11 s on 4 vCPUs (AMD EPYC).", "r²SCAN single point (18 atoms, 168 k-points): 10 s on 16 vCPUs (AMD EPYC).", "r²SCAN single point with band energies (18 atoms, 40 k-points, bands at 110 k-points): 13 s on 16 vCPUs (AMD EPYC).", "r²SCAN single point with band energies (18 atoms, 40 k-points, bands at 39 k-points): 12 s on 4 vCPUs (AMD EPYC).", "r²SCAN+SOC single point with band energies, 3 runs (18 atoms, 40 k-points): from 34 s (bands at 52 k-points) to 2.0 min (bands at 221 k-points) on 16 vCPUs (Intel Xeon), summing to 3.4 min.", "BoltzTraP2, band interpolation and Boltzmann transport (18 atoms, 6 bands, 291 irreducible k-points): 3 s on 4 vCPUs (AMD EPYC).", "BoltzTraP2, band interpolation and search for valleys (18 atoms, 6 bands, 291 irreducible k-points): 2 s on 4 vCPUs (AMD EPYC).", "Together these used 62 vCPU-minutes."]}}